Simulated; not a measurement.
{"formula": "ZrNb2Ge", "space_group": "Cmcm", "property": "plasma frequency and Fermi velocity", "method": {"name": "r²SCAN", "program": "The DFT code and BoltzTraP2 26.3.1", "known_error": "In our tests on 28 metals, its plasma frequencies missed the measured ones by 13% in the median and were mostly too high, most of all in the magnets Fe and FeSn, at 1.7 and 2.6 times the measured."}, "notes": ["BoltzTraP2 interpolated the bands from 624 irreducible k-points. The sums over the Fermi surface are at 300 K, without spin–orbit coupling. The plasma frequency is Drude's, unscreened. All electrons are taken to have one mean free path λ, which isn't calculated. Correlations that make electrons heavier are left out."], "structure": {"cell": {"a": 3.661, "b": 19.991, "c": 4.054}, "sites": [["Zr", "4c", 0, 0.1958, 0.25], ["Nb", "4c", 0, 0.5649, 0.25], ["Nb", "4c", 0, 0.9409, 0.25], ["Ge", "4c", 0, 0.3373, 0.25]], "relaxed_in": "r²SCAN", "starting_structure": "a calculated one from the Alexandria database"}, "values": {"plasma_frequency_eV": 3.95, "rms_fermi_velocity_1e5_m_per_s": 4.54, "resistivity_times_mean_free_path_1e-16_ohm_m2": 16.0, "lowest_plasma_frequency_eV": 2.38, "highest_plasma_frequency_eV": 4.89, "resistivity_times_mean_free_path_along_best_axis_1e-16_ohm_m2": 10.3, "resistivity_times_mean_free_path_along_worst_axis_1e-16_ohm_m2": 34.6}, "ground_state": {"method": "r²SCAN", "program": "dft", "energy_above_hull_meV_per_atom": 28, "magnetic_order": "none"}, "notes_on_the_results": {"notes": ["The plasma frequency is 4.89 eV along a, 4.14 along c and 2.38 along b, with a root mean square of 3.95. On their own k-mesh, these sums have 0.53 states per eV and atom at the Fermi level.", "The resistivity times λ is 10.3 × 10⁻¹⁶ Ω m² along a, 16.1 along c and 34.6 along b, with a harmonic mean of 16.0."]}, "run_times": {"this_property": ["r²SCAN single point with band energies (8 atoms, 384 k-points, bands at 108 k-points): 18 s on 4 vCPUs (AMD EPYC).", "r²SCAN single point with band energies, 4 runs (8 atoms, 384 k-points): from 10 s (bands at 258 k-points) to 15 s (bands at 624 k-points) on 16 vCPUs (AMD EPYC), summing to 51 s.", "BoltzTraP2, band interpolation and Boltzmann transport, 3 runs (8 atoms, 6 bands): from 4 s (108 irreducible k-points) to 7 s (624 irreducible k-points) on 4 vCPUs (AMD EPYC), summing to 16 s.", "Together these used 16 vCPU-minutes."]}}